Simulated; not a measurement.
{"formula": "SnB4O7", "space_group": "Pmn2_1", "property": "point defect", "of": {"defect": "interstitial O"}, "method": {"name": "DD-RSH-CAM supercell at one k-point, with the atoms held where r²SCAN left them after a search in PBEsol, and corrected for its size", "program": "VASP 6.6.1, with our DFT code for the band gap and the permittivities, and pydefect 0.10.1 for the correction"}, "notes": ["Charges from +2 to −2 were calculated, in a supercell of 120 atoms whose images lie 9.6 Å apart. There, at one mean-value k-point, away from Γ, VASP relaxed 16 defect structures with PBEsol, and then, with r²SCAN, the best at each charge that the defect held. A relaxation stops, often at its first step in the second functional, once it is predicted to gain under 4 meV more in the first or 8 meV in the second, and that gain is counted. One that runs out of steps may have up to 50 meV left. The size correction (after Kumagai and Oba) uses a static permittivity of 13 to 27 by axis.", "Each charge's spin was chosen at a k-point that splits degenerate levels, and in PBEsol unless another came close there, so a higher one may be the true one. Only its likeliest places were calculated, so a lower one may have been missed. Only the nearest neighbours are listed, so longer bonds may be left out.", "The remaining notes are on the crystal's structure and ground state.", "The measured crystal that matches it was made under high pressure, and may be only metastable at normal pressure.", "The gap in r²SCAN is typically 20 to 30% too narrow, by our tests."], "caution": "Some of these results are doubtful; see the notes after them.", "values": {"host_band_gap_eV": 5.89, "stable_charges": [1, 0, -2], "transition_levels": [{"charges": "+1/0", "above_valence_band_eV": 1.04, "below_conduction_band_eV": 4.85}, {"charges": "0/-2", "above_valence_band_eV": 3.21, "below_conduction_band_eV": 2.68}]}, "structure": {"cell": {"a": 10.872, "b": 4.451, "c": 4.237}, "sites": [["Sn", "2a", 0, 0.1705, 0], ["B", "4b", 0.1227, 0.6721, 0.445], ["B", "4b", 0.2489, 0.8238, 0.9143], ["O", "2a", 0, 0.768, 0.3361], ["O", "4b", 0.1382, 0.7273, 0.7744], ["O", "4b", 0.143, 0.3591, 0.3645], ["O", "4b", 0.2189, 0.8713, 0.2684]], "relaxed_in": "r²SCAN", "starting_structure": "a measured one from the Crystallography Open Database"}, "ground_state": {"method": "r²SCAN", "program": "our DFT code", "energy_above_hull_meV_per_atom": 0, "magnetic_order": "none"}, "notes_on_the_results": {"notes": ["VASP then ran DD-RSH-CAM on five of the defect's structures and on the perfect cell, with the atoms held. Those are the states that were stable in r²SCAN or might become so, and the hybrid hasn't tested any other charge. The valence-band top is the perfect cell's highest level, moved by r²SCAN's step from its k-point to the true top, and the gap of 5.9 eV is DD-RSH-CAM's by our DFT code. These values leave out spin–orbit coupling, which narrows the ground state's gap by 0.05 eV. DD-RSH-CAM's share of exact exchange falls from 100% at short range to 27% at long range, which is the inverse of the crystal's electronic permittivity, and is half way between at 0.3 Å.", "As the Fermi level rises through the gap, the defect's charge goes from +1 to 0, then −2. (+1/0) lies 1.04 eV above the valence-band top and 4.85 eV below the conduction-band bottom. (0/−2) lies 3.21 eV above the valence-band top and 2.68 eV below the conduction-band bottom. It takes more than one electron at once (negative U), and there the charge −1 lies 0.19 eV higher.", "Counting from the valence-band top, the study from r²SCAN's energies, in HSE06's gap of 4.8 eV, has (+1/0) at 0.42 eV; (0/−2) at 2.70 eV. That puts (+1/0) 4.37 eV and (0/−2) 2.09 eV below HSE06's conduction-band bottom.", "At a charge of −2, it has 2 B at 1.46 Å and 1 Sn at 2.06 Å, and 2 B atoms have moved 0.7 Å towards it. At a charge of 0, it has 1 Sn at 1.81 Å. At a charge of +1, with one unpaired electron and 79% of the atoms' spin on one O, it has 1 Sn at 1.90 Å and 2 O at 2.22 Å.", "At a charge of +2, DD-RSH-CAM leaves a force of 1.3 eV/Å, net of any in the perfect cell, on an atom of a localised state that misses being stable by 0.21 eV, so that state might gain up to some tenths of an eV by relaxing.", "In the study in r²SCAN, the last hole at a charge of +1 is bound hardly more deeply, if at all, than one that traps itself in the perfect crystal, which gains 0.60 eV with its self-interaction avoided. So it may belong or pass to the host, and that charge may not be stable. In our tests on nine oxides of Zn, Cd or main-group metals, DD-RSH-CAM's gap was always wider than the measured one, by 0.7 eV on average. So this gap may be too wide, and levels may lie nearer one edge or both than is given."], "on_the_method": {"known_error": "This sort of defect wasn't checked systematically, but donors' levels deeper than 0.1 eV were 0.4 eV from measured ones on average, and anion vacancies' 0.2 eV."}}, "run_times": {"this_property": ["Our DFT code, r²SCAN DFPT permittivity and Born charges with their ground state (24 atoms, 60 k-points, further k-points of its own for the field's response): 15 s on 16 vCPUs (AMD EPYC).", "Our DFT code, RPA@r²SCAN dielectric matrix at one q-point with its ground state (24 atoms, 4 k-points, 855 empty bands, 150 eV screening cutoff): 34 s on 16 vCPUs (Intel Xeon).", "Our DFT code, DD-RSH-CAM single point (24 atoms, 36 k-points): 76 s on 16 vCPUs (Intel Xeon).", "Our DFT code, DD-RSH-CAM's screened stand-in single point with band energies (24 atoms, 36 k-points, bands at 1 k-point): 75 s on 16 vCPUs (Intel Xeon).", "Our DFT code, r²SCAN single point (24 atoms, 60 k-points): 15 s on 4 vCPUs (AMD EPYC).", "Our DFT code, HSE06 single point with band energies (24 atoms, 36 k-points, bands at 1 k-point): 51 s on 16 vCPUs (AMD EPYC).", "Our DFT code, r²SCAN single point with band energies (24 atoms, 147 k-points, bands at 4 k-points): 25 s on 4 vCPUs (AMD EPYC).", "Our DFT code, r²SCAN DFPT Γ-point phonons, permittivity and Born charges with their ground state (24 atoms, 60 k-points, further k-points of its own for the field's response): 56 s on 16 vCPUs (AMD EPYC).", "pydefect, finite-size charge corrections, 19 runs: 2 to 4 s each on 4 vCPUs (AMD EPYC), summing to 52 s.", "Its runs, timed or not, include those on the perfect crystal, and the semilocal search for the defect's structures."]}}